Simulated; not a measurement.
{"formula": "K2BeTe2", "space_group": "Ibam", "property": "orbital make-up of the electronic states", "method": {"name": "r²SCAN+rVV10, with Löwdin's projections of the states", "program": "our DFT code", "known_error": "In our tests on 61 crystals, our DFT code and VASP agreed within 0.05 eV on a centre and 1 point on a share nine times in ten, but another choice of orbitals often changes a share by 10 to 60% of itself, and typically moves a centre by 0.1 eV, or by 0.3 for an early metal's d and 0.7 for a metal's p."}, "notes": ["Our DFT code projects the states on free atoms' orbitals, made orthogonal by Löwdin's method, and our own script averages over energy, so counts and shares are approximate.", "A shell's centre is the mean energy of the middle 80% of its filled states, over all its element's atoms, and its marks are the means around their 10% and 90% points. Its count includes its share of the bonds, so a formally empty shell has one too.", "Energies are from the valence-band top, and states are counted down to −17 eV. A shell may have gaps between its marks, so its centre is a mean and needn't be a level. Weight in a distant band can pull a mark far out, and the centre too.", "The shares of the highest filled and the lowest empty state are means over any states that are degenerate with them. Those within 0.3 eV can differ, since a flatter band nearby can outweigh that state.", "These states are calculated without spin–orbit coupling, which would split Te 5p.", "The remaining notes are on the crystal's structure and ground state.", "The gap in r²SCAN+rVV10 is typically 20 to 30% too narrow, by our tests.", "With spin–orbit coupling a gap in r²SCAN+rVV10 is usually too narrow, so it needn't be nearer the real one than the gap without."], "caution": "Some of these results are doubtful; see the notes after them.", "structure": {"cell": {"a": 7.119, "b": 13.76, "c": 6.598}, "sites": [["K", "8j", 0.1781, 0.3574, 0], ["Be", "4a", 0, 0, 0.25], ["Te", "8j", 0.1811, 0.1011, 0]], "relaxed_in": "r²SCAN+rVV10", "starting_structure": "a calculated one, made by putting other elements into a structure from the Materials Project or the Crystallography Open Database and relaxing it with the learned potential PET-OMat"}, "values": {"filled_shells": {"K 3p": {"electrons_per_atom": 6.0, "centre_eV": -13.7, "lower_mark_eV": -13.8, "upper_mark_eV": -13.6}, "Te 5s": {"electrons_per_atom": 1.6, "centre_eV": -9.92, "lower_mark_eV": -10.6, "upper_mark_eV": -7.8}, "Te 5p": {"electrons_per_atom": 4.8, "centre_eV": -1.35, "lower_mark_eV": -3.4, "upper_mark_eV": -0.2}}, "shares_within_0.3_eV_of_the_valence_band_top_percent": {"Te 5p": 96, "the rest": 4}, "shares_within_0.3_eV_of_the_conduction_band_bottom_percent": {"Te 5p": 11, "Te 5s": 3, "the rest": 87}, "shares_of_the_highest_filled_state_percent": {"Te 5p": 98, "the rest": 2}, "shares_of_the_lowest_empty_state_percent": {"Te 5p": 8, "Te 5s": 3, "the rest": 89}}, "ground_state": {"method": "r²SCAN+rVV10", "program": "our DFT code", "energy_above_hull_meV_per_atom": 0, "magnetic_order": "none"}, "notes_on_the_results": {"notes": ["The highest energy at which K 3p holds most of the states is −13.64 eV, and the next band begins 2.80 eV above that.", "The rest of the states lies in shells that aren't named, such as most elements' outer s, or in no orbital, as between the atoms. At the conduction-band bottom it is so large that the named shells are a poor description. Most metals' empty p shells aren't projected on, so their neighbours' counts and shares take in part of that weight."]}, "run_times": {"this_property": ["Our DFT code, r²SCAN+rVV10 single point with density of states (10 atoms, 5×5×5 k-mesh, 10×10×10 k-mesh for the density of states): 27 s on 16 vCPUs (AMD EPYC)."]}}